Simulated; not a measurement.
{"material": "amorphous Zn₇₅In₂₅ oxide", "family": "amorphous oxide semiconductors", "design": {"base": "Zn", "second": "In", "second_percent": 25, "third": null, "third_percent": 0, "fourth": null, "fourth_percent": 0}, "nominal_atomic_percent": {"In": 11.76, "O": 52.94, "Zn": 35.29}, "method": "One cell of this glass, which learned potentials quenched from the melt and DFT then relaxed. One cell's values scatter about the glass's. Springs kept the hot anions from pairing. So fast a quench leaves more disorder than a real glass has, and the composition may really crystallise or unmix. VASP then calculated the cells in r²SCAN+rVV10 at one k-point, without spin. A cell counts as relaxed if no force is over 0.15 eV/Å. A learned potential proposes how the ions follow a strain or a field, and directions in which it slides are pinned. That can leave one cell's modulus a fifth too high. The moduli are Voigt's averages, an upper bound. Neighbours are counted within 1.32 times the cation's usual distance to its three nearest anions, and their means are over the cations. The mean bond length averages each kind of bond's median. The formation energy is from the elements' crystals and molecules, whose runs had their own cutoff and k-meshes, with no correction. The electrons' responses are plain r²SCAN's. The spectrum is of independent electrons on a finer mesh, with the empty bands raised by HSE06's shift. Tauc's line is fitted where α is 30,000 to 200,000 per cm, and no gap is given where it ends well below the cells' lowest transitions. The index is at 633 nm, from ε∞ in a finite field, with that spectrum's dispersion.", "check_against_measurements": {"summary": "Against measurements on dense films and bulk glasses of oxides and oxynitrides, this method's mean error, and its root-mean-square error in a change, were: density 1% low and 5% (45 cases); Young's modulus 18% low and 21% (29 cases); index 1% high and 3% (34 cases); dielectric constant κ 3% low and 37% (76 cases); Tauc gap 13% low and 23% (31 cases, and 1 with no value). Over amorphous materials of all sorts, they were 1% high and 2% for 50 bond lengths, and 1% high and 13% for 53 coordination numbers. No formation energy or thermal conductivity was compared.", "properties": {"density": {"bar": "met", "least_change_taken_as_resolved": "12%"}, "Young's modulus": {"bar": "missed, with an error in a change of 21% (23% among films), against a bar of 11% and 64% for predicting no change", "least_change_taken_as_resolved": "26%"}, "refractive index": {"bar": "missed, with an error in a change of 4.1% among films, against a bar of 3.5% and 19% for predicting no change", "least_change_taken_as_resolved": "7%"}, "dielectric constant κ": {"bar": "missed, with an error in a change of 37% (45% among films), against a bar of 15% and 90% for predicting no change", "least_change_taken_as_resolved": "57%"}, "mean bond length": {"bar": "missed, with an error in a change of 2.7% among films, against a bar of 2% and 22% for predicting no change", "least_change_taken_as_resolved": "4%"}, "mean coordination number": {"bar": "missed, with an error in a change of 13% (15% among films), against a bar of 10% and 69% for predicting no change", "least_change_taken_as_resolved": "17%"}}}, "atoms_in_the_cell": {"In": 12, "O": 54, "Zn": 36}, "density_g_per_cm3": 6.014, "youngs_modulus_gpa": 97.573, "mean_coordination": 4.417, "mean_bond_length_angstrom": 2.029, "formation_energy_ev_per_atom": -1.588, "bulk_modulus_gpa": 106.803, "shear_modulus_gpa": 36.199, "failures": [], "structure_from_the_learned_potential": {"cubic_cell_side_angstrom": 10.866, "positions_angstrom": {"In": [[4.414, 1.961, 6.951], [7.163, 1.259, 2.11], [2.22, 4.558, 7.809], [1.161, 6.464, 0.276], [6.227, 8.544, 9.167], [1.822, 1.142, 9.361], [4.997, 8.094, 3.822], [7.032, 3.094, 4.711], [1.448, 2.285, 5.49], [9.269, 0.776, 5.738], [7.109, 6.499, 6.337], [9.876, 9.979, 8.571]], "O": [[8.933, 2.287, 1.522], [9.724, 8.68, 3.794], [6.007, 2.843, 8.644], [0.962, 5.905, 6.953], [4.128, 5.561, 8.014], [7.359, 5.601, 8.23], [2.835, 7.379, 10.314], [3.162, 0.846, 5.593], [6.358, 1.703, 6.172], [2.278, 6.368, 2.137], [8.321, 4.472, 3.683], [8.475, 6.572, 1.681], [5.891, 8.025, 7.155], [3.372, 4.083, 3.268], [10.331, 8.342, 7.41], [2.896, 8.692, 7.48], [0.971, 2.036, 0.188], [8.221, 9.827, 5.789], [9.15, 6.307, 6.073], [9.716, 3.224, 9.517], [0.286, 5.93, 3.917], [4.709, 9.576, 10.319], [5.495, 9.994, 4.613], [3.197, 3.553, 6.156], [3.76, 1.153, 8.711], [0.403, 0.389, 5.396], [7.448, 10.071, 2.105], [9.832, 10.692, 10.564], [1.004, 10.537, 8.173], [2.005, 4.83, 9.889], [5.996, 4.72, 5.702], [8.406, 1.503, 4.024], [5.604, 6.436, 2.442], [10.083, 6.07, 9.69], [6.393, 10.561, 8.273], [3.777, 6.762, 4.997], [3.479, 1.08, 2.294], [3.922, 8.892, 2.26], [2.136, 10.324, 10.775], [5.563, 6.942, 10.39], [4.557, 4.271, 0.552], [0.307, 0.133, 2.403], [0.022, 4.798, 1.289], [5.961, 1.46, 0.408], [10.762, 8.03, 0.965], [10.153, 3.075, 5.871], [9.1, 0.998, 7.819], [0.879, 2.723, 3.457], [6.999, 7.581, 4.487], [5.725, 2.198, 3.312], [1.304, 2.607, 7.801], [8.239, 8.698, 9.812], [1.569, 8.697, 4.992], [7.531, 4.407, 0.273]], "Zn": [[4.41, 0.61, 4.016], [6.309, 9.958, 6.375], [8.337, 9.784, 0.538], [4.329, 2.844, 2.015], [3.98, 5.484, 2.047], [8.984, 4.34, 1.678], [6.65, 6.028, 0.769], [3.697, 10.432, 1.119], [10.149, 7.121, 2.704], [6.043, 3.27, 10.568], [10.211, 2.765, 7.759], [2.82, 9.112, 9.36], [4.127, 4.792, 4.911], [10.086, 1.778, 3.024], [4.295, 7.915, 0.689], [7.82, 9.363, 3.855], [9.52, 8.234, 5.646], [7.221, 1.474, 7.98], [0.484, 9.881, 0.817], [5.792, 4.551, 7.813], [9.802, 1.728, 10.779], [5.25, 0.519, 9.744], [1.313, 7.774, 6.752], [7.377, 6.116, 3.311], [9.96, 4.847, 5.012], [4.066, 7.255, 6.936], [1.321, 4.581, 2.842], [1.643, 1.55, 1.987], [0.457, 9.862, 3.929], [9.158, 7.285, 10.838], [1.987, 7.1, 3.965], [8.514, 4.763, 9.488], [10.106, 6.372, 7.817], [0.479, 3.856, 10.509], [2.027, 10.267, 6.432], [3.928, 5.65, 10.007]]}}, "structure_relaxed_by_dft": {"cubic_cell_side_angstrom": 10.826, "positions_angstrom": {"In": [[4.424, 1.943, 6.929], [7.124, 1.236, 2.12], [2.225, 4.525, 7.773], [1.143, 6.442, 0.256], [6.178, 8.501, 9.134], [1.8, 1.155, 9.332], [4.992, 8.068, 3.797], [7.041, 3.074, 4.707], [1.461, 2.274, 5.461], [9.244, 0.772, 5.731], [7.091, 6.486, 6.315], [9.828, 9.916, 8.536]], "O": [[8.879, 2.27, 1.513], [9.692, 8.669, 3.776], [6.007, 2.84, 8.622], [0.964, 5.852, 6.892], [4.113, 5.539, 7.977], [7.322, 5.621, 8.221], [2.779, 7.372, 10.225], [3.171, 0.838, 5.581], [6.366, 1.685, 6.158], [2.28, 6.379, 2.094], [8.308, 4.44, 3.665], [8.432, 6.565, 1.677], [5.872, 8.004, 7.118], [3.33, 4.073, 3.252], [10.323, 8.284, 7.392], [2.902, 8.665, 7.433], [0.948, 2.044, 0.19], [8.217, 9.777, 5.811], [9.117, 6.268, 6.048], [9.651, 3.211, 9.481], [0.297, 5.925, 3.893], [4.682, 9.537, 10.288], [5.507, 9.964, 4.58], [3.203, 3.529, 6.124], [3.743, 1.209, 8.705], [0.419, 0.391, 5.388], [7.382, 10.005, 2.092], [9.78, 10.638, 10.52], [1.013, 10.467, 8.175], [2.003, 4.797, 9.843], [6.001, 4.694, 5.687], [8.366, 1.455, 4.003], [5.587, 6.396, 2.46], [10.078, 6.028, 9.657], [6.365, 10.526, 8.256], [3.774, 6.733, 4.963], [3.467, 1.087, 2.297], [3.89, 8.868, 2.265], [2.133, 10.318, 10.748], [5.507, 6.911, 10.364], [4.512, 4.234, 0.543], [0.305, 0.142, 2.394], [0.019, 4.787, 1.291], [5.922, 1.449, 0.428], [10.712, 8.008, 0.942], [10.072, 3.047, 5.839], [9.083, 0.988, 7.814], [0.864, 2.715, 3.453], [6.982, 7.555, 4.472], [5.705, 2.217, 3.315], [1.289, 2.589, 7.751], [8.194, 8.639, 9.757], [1.587, 8.668, 4.965], [7.495, 4.4, 0.288]], "Zn": [[4.402, 0.612, 4.002], [6.293, 9.941, 6.358], [8.295, 9.725, 0.534], [4.317, 2.837, 2.006], [3.967, 5.468, 2.028], [8.952, 4.318, 1.679], [6.621, 6.031, 0.782], [3.7, 10.414, 1.117], [10.11, 7.114, 2.687], [6.021, 3.258, 10.546], [10.159, 2.767, 7.727], [2.754, 9.111, 9.302], [4.132, 4.766, 4.883], [10.04, 1.766, 3.009], [4.203, 7.895, 0.674], [7.788, 9.347, 3.861], [9.514, 8.188, 5.62], [7.222, 1.475, 7.981], [0.481, 9.849, 0.813], [5.773, 4.541, 7.789], [9.74, 1.709, 10.731], [5.223, 0.514, 9.716], [1.327, 7.724, 6.712], [7.364, 6.08, 3.315], [9.944, 4.825, 4.98], [4.057, 7.224, 6.892], [1.326, 4.565, 2.824], [1.636, 1.557, 1.976], [0.475, 9.833, 3.911], [9.113, 7.243, 10.783], [1.994, 7.074, 3.935], [8.464, 4.751, 9.458], [10.078, 6.318, 7.78], [0.45, 3.854, 10.458], [2.029, 10.226, 6.41], [3.901, 5.633, 9.966]]}}, "run_times": ["melt and quench on the learned potential PET-MAD-S 1.6 (with VASP's single points, to correct its pressure), 6 runs (102 atoms): 2,584 to 6,019 s each on 16 vCPUs (AMD EPYC).", "r²SCAN+rVV10 relaxation in VASP, 6 runs (102 atoms): 1,447 to 3,945 s each on 16 vCPUs (AMD EPYC, Intel Xeon).", "r²SCAN response to a field in VASP, 4 runs (102 atoms): 2,634 to 6,891 s each on 16 vCPUs (AMD EPYC, Intel Xeon).", "r²SCAN+rVV10 force constants in VASP, 4 runs (102 atoms): 2,207 to 4,348 s each on 16 vCPUs (AMD EPYC, Intel Xeon).", "r²SCAN+rVV10 elastic constants in VASP, 6 runs (102 atoms): 2,494 to 6,093 s each on 16 vCPUs (AMD EPYC, Intel Xeon).", "HSE06 levels in VASP, 4 runs (102 atoms): 207 to 515 s each on 16 vCPUs (AMD EPYC, Intel Xeon).", "r²SCAN optical spectrum in VASP, 4 runs (102 atoms): 1,797 to 3,166 s each on 16 vCPUs (AMD EPYC)."]}